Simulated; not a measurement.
{"formula": "FeCo15Ni4", "space_group": "P4/mmm", "property": "electric field gradients and quadrupole couplings", "method": {"name": "r²SCAN", "program": "dft", "known_error": "In our tests on 74 crystals, none a known magnet or with a U, 83 quadrupole couplings lay typically 10% from the measured ones, but small ones can be far off, and in four salts with nearly degenerate d orbitals Fe's Mössbauer splittings were mostly 1.6 to 3 times too large."}, "notes": ["The gradients are those of the magnetic state, whose order, uneven filling of the orbitals or slight distortion can give a site a gradient or an asymmetry that the structure's symmetry forbids. An NQR line leaves out the hyperfine field of that order, which would split it.", "The remaining notes are on the crystal's structure and ground state.", "r²SCAN puts the magnetic metals Cr, Fe and Co too low in energy beside many of their compounds, so one that has been made can seem unstable, most of all where that element is among its competing phases.", "r²SCAN can give a metal moments that are too large, or that the real one lacks, and can choose the wrong order."], "caution": "Some of these results are doubtful; see the notes after them.", "structure": {"cell": {"a": 3.501, "c": 17.591}, "sites": [["Fe", "1a", 0, 0, 0], ["Co", "1c", 0.5, 0.5, 0], ["Co", "2e", 0, 0.5, 0.5], ["Co", "2h", 0.5, 0.5, 0.2019], ["Co", "2h", 0.5, 0.5, 0.4003], ["Co", "4i", 0, 0.5, 0.1033], ["Co", "4i", 0, 0.5, 0.3013], ["Ni", "2g", 0, 0, 0.201], ["Ni", "2g", 0, 0, 0.4009]], "relaxed_in": "r²SCAN", "starting_structure": "a calculated one from the Alexandria database"}, "values": {"sites": null}, "ground_state": {"method": "r²SCAN", "program": "dft", "energy_above_hull_meV_per_atom": 37, "magnetic_order": "ferromagnetic"}, "notes_on_the_results": {"notes": ["The gradients are for atoms at rest. Vzz is the tensor's principal value of largest size, in 10²¹ V/m², and η its asymmetry. C_Q is the size of eQVzz/h, for ⁵⁹Co, which has spin 7/2 and Q = +420 mb (Stone, IAEA, INDC(NDS)-0833, 2021). A site's number counts its element's sites in the structure's order. None is given as a value, since a gradient at Co didn't settle.", "At Co1, Vzz = +1.08 along c and η = 0, so ⁵⁹Co has C_Q = 11.0 MHz and its highest NQR line at 2.35 MHz.", "At Co2, Vzz = +0.47 at right angles to c and η = 0.10, so ⁵⁹Co has C_Q = 4.78 MHz and its highest NQR line at 1.02 MHz. A coarser mesh of k-points changes it by 12%.", "The gradient at Co3 didn't settle, since its Vzz of about 0.00 changes by 0.11 on a coarser mesh of k-points.", "At Co4, Vzz = +0.62 along c and η = 0, so ⁵⁹Co has C_Q = 6.29 MHz and its highest NQR line at 1.35 MHz. A coarser mesh of k-points changes it by 17%.", "At Co5, Vzz = +0.80 at right angles to c and η = 0.26, so ⁵⁹Co has C_Q = 8.11 MHz and its highest NQR line at 1.73 MHz. A coarser mesh of k-points changes it by 7%.", "At Co6, Vzz = +0.60 at right angles to c and η = 0.20, so ⁵⁹Co has C_Q = 6.14 MHz and its highest NQR line at 1.31 MHz. A coarser mesh of k-points changes it by 8%.", "By Löwdin's projections, Co1's d orbitals hold 7.76 electrons, and dxy + dx²−y² − (dxz + dyz)/2 − dz² is +0.05, with z along the axis of Vzz; Co4's d orbitals hold 7.74 electrons, and dxy + dx²−y² − (dxz + dyz)/2 − dz² is +0.04, with z along the axis of Vzz; Co5's d orbitals hold 7.76 electrons, and dxy + dx²−y² − (dxz + dyz)/2 − dz² is +0.03, with z along the axis of Vzz. These counts move charge from anions to cations, so they compare only between sites with like neighbours, and to about 0.03 electron. A positive imbalance makes Vzz more positive, but uneven p orbitals, which aren't counted, often outweigh it.", "Vzz at other sites: Fe −0.71, Ni1 −0.57, Ni2 +0.05. Vzz at Ni2 is unsure, since it changes much with the k-points.", "At another element's site that isn't called unsure, a coarser mesh of k-points may change the gradient by up to a quarter, or by 0.04 × 10²¹ V/m² where it is small."]}, "run_times": {"this_property": ["r²SCAN single point with electric field gradients, 2 runs (20 atoms, spin-polarised): 1.7 min (392 k-points) and 4.7 min (900 k-points) on 16 vCPUs (Intel Xeon).", "r²SCAN single point (20 atoms, 968 k-points, spin-polarised): 7.7 min on 16 vCPUs (Intel Xeon).", "Together these used 3.8 vCPU-hours."]}}